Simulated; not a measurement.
{"formula": "TiMnSb", "space_group": "P4/nmm", "property": "magnetic moments under pressure", "method": {"name": "r²SCAN, from cells of slightly less and more volume with the shape and atoms relaxed, at 0 K", "program": "dft", "known_error": "In our tests of r²SCAN on three strongly magnetic metals, the net moment's fall with pressure was within 12% of the measured one in two of them, but three times too small in YFe₂, and in 29 crystals whose d ln m/d ln V was 1 or more, another meta-GGA found no magnetic order in half, and typically differed by a factor of two in the rest."}, "notes": ["r²SCAN can give V, Cr or Mn moments that are too large, or that the real metal lacks, and may then make it far too soft. In one test, on ten metals in which a third or more of the atoms were of those elements and had at least 1 μB, three bulk moduli were 24 to 43% below the measured ones, and the rest within 18%.", "The values leave out spin–orbit coupling.", "The remaining notes are on the crystal's structure and ground state.", "r²SCAN can give a metal moments that are too large, or that the real one lacks, and can choose the wrong order.", "r²SCAN's large moments on Mn made several metals' volumes over 5% too large in our tests."], "caution": "The crystal's structure or ground state is in some doubt; see the notes after the results.", "values": {"log_moment_slope_with_log_volume": 1.1, "hydrostatic_bulk_modulus_GPa": 86.4}, "structure": {"origin_choice": 2, "cell": {"a": 4.045, "c": 6.766}, "sites": [["Ti", "2c", 0.25, 0.25, 0.301], ["Mn", "2a", 0.75, 0.25, 0], ["Sb", "2c", 0.25, 0.25, 0.7212]], "relaxed_in": "r²SCAN", "starting_structure": "a calculated one from the Alexandria database"}, "ground_state": {"method": "r²SCAN", "program": "dft", "energy_above_hull_meV_per_atom": 0, "magnetic_order": "antiferromagnetic"}, "notes_on_the_results": {"notes": ["With 2% less and more volume (steps of 0.02 in ln V), and the shape and atoms relaxed, in the same magnetic order, the pressure changes by +1.81 and −1.64 GPa, which is a bulk modulus of 86.4 GPa. Each 1% of volume changes a by 0.35% and c by 0.30%.", "The integral of the spin density's size, which is 1.65 μB per atom, changes by −2.22% when squeezed and by +2.18% when stretched, so d ln m/d ln V is 1.10.", "The remaining notes are on the crystal's structure and ground state.", "Learned potentials relaxed some other structures of this formula and put them higher, and DFT didn't calculate them, so one may still be lower."]}, "run_times": {"this_property": ["r²SCAN relaxation in a fixed cell, 5 runs (12 atoms, 392 k-points, spin-polarised): from 14 s (1 step) to 23 s (5 steps) on 16 vCPUs (AMD EPYC), summing to 93 s."]}}